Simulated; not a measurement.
{"material": "amorphous Zr₀.₇Mg₀.₃O₁.₇ on InGaAs₂", "family": "amorphous insulators on silicon, germanium and other cubic channels", "design": {"channel": "InGaAs2", "host": "Zr", "guest": "Mg", "share": 0.3, "nitrogen": 0}, "what": "one cell of amorphous Zr₀.₇Mg₀.₃O₁.₇", "formula": "Mg12Zr28O68", "method": "Quenched from the melt with the learned potential PET-MAD, which also gave the vibrations, and relaxed with its cell in r²SCAN (our DFT code). The gap with vibrations is from one snapshot, so its difference from the gap at rest is noisy. A gap is at Γ. It passes over one filled level for every 20 anions, and up to as many empty ones that are spread over fewer than ten atoms. The optical permittivity is from r²SCAN in VASP.", "check_against_measurements": {"summary": "This method failed its check, against internal photoemission from one group on 12 channels and photoemission from seven groups on silicon. Between channels, a change in the insulator's conduction edge over the channel's valence edge was 0.68 eV off (root mean square), where 0.5 was allowed and predicting no change gives 0.70. A change of insulator was 0.69 eV off for electrons, against 0.64, and 0.87 for holes, against 0.92. Without silica, both were about twice as far off as predicting no change. Against internal photoemission, the conduction edges of insulators other than silica lay 0.5 eV too low on silicon, on average, and 0.5 eV too high on germanium. Barriers for holes were 0.7 eV too high on average, and Al₂O₃'s and HfO₂'s on silicon 0.9 to 2.3 eV too high. Nine of the alloy channels weren't compared, SiGe among them. The channel's gap, which the barrier for electrons subtracts, is unchecked, as are the density, the permittivity and the bonds.", "properties": {}}, "caveats": ["By our own rule, a cell is partly crystallised if its cations' strongest Bragg peak is over half a perfect crystal's. Glassy ones have 0.15 to 0.4 of it, and some lie between.", "The hybrid's gaps of these glasses can miss those of real films by about 2 eV either way. Silica's is 9.9 eV against a measured 8.9 (Afanas'ev and Stesmans, 2000)."], "quench_ps": 14.1, "partly_crystallised": false, "density_g_cm3": 4.703, "optical_permittivity_zz": 3.952, "gap_ev": {"r2scan": 4.336, "hse06": 5.413, "dielectric_dependent_pbe0": 6.2, "dielectric_dependent_pbe0_with_vibrations": 5.739}, "cations": {"Mg": {"anions_around": 4.75, "median_bond_angstrom": 2.016}, "Zr": {"anions_around": 6.25, "median_bond_angstrom": 2.112}}, "largest_force_left_ev_angstrom": 0.015, "structure_from_learned_potential": {"lattice_angstrom": [[11.207, 0.0, 0.0], [0.0, 11.207, 0.0], [0.0, 0.0, 11.207]], "sites_fractional": [["Zr", 0.6231, 0.1346, 0.5213], ["Mg", 0.102, 0.3727, 0.2362], ["Zr", 0.0075, 0.1157, 0.9332], ["O", 0.9017, 0.0265, 0.4673], ["Mg", 0.3296, 0.3259, 0.6482], ["O", 0.2171, 0.9378, 0.2569], ["Mg", 0.8146, 0.2304, 0.7725], ["Zr", 0.3385, 0.7815, 0.6626], ["O", 0.2526, 0.7346, 0.0822], ["O", 0.0183, 0.8168, 0.5238], ["O", 0.3934, 0.4938, 0.2666], ["Zr", 0.5847, 0.4356, 0.5657], ["O", 0.7214, 0.1005, 0.6645], ["O", 0.4597, 0.0576, 0.4895], ["O", 0.6678, 0.8518, 0.7972], ["O", 0.8272, 0.5384, 0.9919], ["Zr", 0.2982, 0.0491, 0.874], ["O", 0.7719, 0.798, 0.1006], ["Mg", 0.4631, 0.1669, 0.1161], ["Zr", 0.2933, 0.0597, 0.5746], ["Mg", 0.9941, 0.0091, 0.6212], ["Zr", 0.4989, 0.8865, 0.422], ["O", 0.3489, 0.1595, 0.7245], ["O", 0.2068, 0.4187, 0.3732], ["Zr", 0.9263, 0.7211, 0.661], ["O", 0.268, 0.9343, 0.7194], ["O", 0.921, 0.8866, 0.7296], ["Mg", 0.5063, 0.4734, 0.1233], ["Zr", 0.7187, 0.4875, 0.8482], ["O", 0.5799, 0.5669, 0.9762], ["O", 0.2486, 0.6433, 0.5832], ["O", 0.3485, 0.4938, 0.0246], ["O", 0.9939, 0.5563, 0.6146], ["O", 0.6997, 0.132, 0.881], ["O", 0.2914, 0.8798, 0.4934], ["Zr", 0.9049, 0.1671, 0.3542], ["O", 0.3534, 0.1914, 0.2506], ["Zr", 0.7851, 0.9802, 0.8013], ["O", 0.3204, 0.0489, 0.0678], ["Zr", 0.5327, 0.1967, 0.8225], ["Zr", 0.632, 0.712, 0.6724], ["O", 0.9463, 0.2923, 0.4722], ["O", 0.7791, 0.7671, 0.5549], ["O", 0.5297, 0.8266, 0.0625], ["O", 0.0356, 0.053, 0.1149], ["Zr", 0.7275, 0.2265, 0.0449], ["Zr", 0.1366, 0.8255, 0.3833], ["O", 0.4762, 0.7239, 0.7846], ["O", 0.1077, 0.4569, 0.8872], ["O", 0.5481, 0.3158, 0.415], ["O", 0.8703, 0.9847, 0.9659], ["Zr", 0.1902, 0.112, 0.1958], ["O", 0.191, 0.6704, 0.3241], ["O", 0.3378, 0.8709, 0.9319], ["O", 0.1705, 0.1886, 0.8888], ["O", 0.0411, 0.6742, 0.8179], ["O", 0.5008, 0.8278, 0.5961], ["O", 0.477, 0.9468, 0.2501], ["O", 0.4036, 0.4514, 0.5273], ["O", 0.7821, 0.6373, 0.753], ["O", 0.6636, 0.9695, 0.4575], ["Zr", 0.6475, 0.9184, 0.1725], ["O", 0.8123, 0.987, 0.2414], ["O", 0.9745, 0.8328, 0.2921], ["Zr", 0.3174, 0.5822, 0.4204], ["Zr", 0.1676, 0.788, 0.9217], ["Zr", 0.2477, 0.3446, 0.9525], ["O", 0.5488, 0.2721, 0.654], ["O", 0.5828, 0.3125, 0.1558], ["O", 0.4847, 0.0299, 0.8546], ["O", 0.2997, 0.2324, 0.4994], ["O", 0.653, 0.5353, 0.2256], ["O", 0.7887, 0.3894, 0.7119], ["Mg", 0.1224, 0.2746, 0.4949], ["Zr", 0.928, 0.8909, 0.1187], ["Zr", 0.1475, 0.5303, 0.7145], ["Zr", 0.8252, 0.8761, 0.4106], ["O", 0.6235, 0.0858, 0.1004], ["O", 0.6615, 0.8009, 0.3223], ["O", 0.8261, 0.2782, 0.2057], ["O", 0.1247, 0.9592, 0.9072], ["O", 0.0842, 0.5136, 0.1318], ["O", 0.1254, 0.0913, 0.5484], ["O", 0.3361, 0.4301, 0.7929], ["O", 0.5702, 0.5218, 0.7405], ["O", 0.5906, 0.6122, 0.527], ["Zr", 0.0017, 0.5704, 0.988], ["Mg", 0.5181, 0.8629, 0.8904], ["Mg", 0.8832, 0.4256, 0.5639], ["Zr", 0.4263, 0.5661, 0.8676], ["O", 0.0207, 0.75, 0.0359], ["O", 0.1586, 0.3765, 0.6379], ["O", 0.737, 0.4445, 0.4606], ["O", 0.7319, 0.1989, 0.3961], ["O", 0.2676, 0.6657, 0.8131], ["O", 0.888, 0.2505, 0.958], ["Mg", 0.2483, 0.5798, 0.1623], ["Mg", 0.5995, 0.6409, 0.3543], ["O", 0.1835, 0.2837, 0.1071], ["O", 0.4066, 0.2383, 0.952], ["Mg", 0.7049, 0.6371, 0.0857], ["Zr", 0.6923, 0.3613, 0.3011], ["Zr", 0.3592, 0.876, 0.1206], ["Zr", 0.3696, 0.3234, 0.3635], ["O", 0.4358, 0.7126, 0.3731], ["O", 0.0852, 0.2063, 0.3107], ["O", 0.6418, 0.3351, 0.918], ["O", 0.9409, 0.1113, 0.7642]]}, "structure_after_r2scan": {"lattice_angstrom": [[11.144, -0.049, -0.247], [-0.049, 11.183, 0.284], [-0.247, 0.284, 11.158]], "sites_fractional": [["Zr", 0.6243, 0.1404, 0.5212], ["Mg", 0.0724, 0.3457, 0.2086], ["Zr", 0.0186, 0.1276, 0.9491], ["O", 0.9137, 0.0214, 0.471], ["Mg", 0.3232, 0.328, 0.6424], ["O", 0.2265, 0.9269, 0.2744], ["Mg", 0.8148, 0.238, 0.7695], ["Zr", 0.3253, 0.7839, 0.6746], ["O", 0.2501, 0.7216, 0.1061], ["O", 0.9979, 0.7943, 0.5185], ["O", 0.4041, 0.5167, 0.2847], ["Zr", 0.5936, 0.4338, 0.5606], ["O", 0.7451, 0.1079, 0.6528], ["O", 0.4602, 0.0499, 0.4994], ["O", 0.6601, 0.8613, 0.7809], ["O", 0.8239, 0.5309, 0.9879], ["Zr", 0.3011, 0.0457, 0.889], ["O", 0.7767, 0.8, 0.0987], ["Mg", 0.4702, 0.1534, 0.1329], ["Zr", 0.2887, 0.0642, 0.5833], ["Mg", 0.9851, 0.0388, 0.6352], ["Zr", 0.5157, 0.9018, 0.413], ["O", 0.3559, 0.1626, 0.7267], ["O", 0.1942, 0.4029, 0.3276], ["Zr", 0.9195, 0.723, 0.671], ["O", 0.2732, 0.9398, 0.7361], ["O", 0.9154, 0.8947, 0.7217], ["Mg", 0.5085, 0.4772, 0.1226], ["Zr", 0.7106, 0.4889, 0.8434], ["O", 0.5805, 0.5716, 0.9667], ["O", 0.2611, 0.6363, 0.5939], ["O", 0.3567, 0.4748, 0.0193], ["O", 0.9826, 0.5564, 0.625], ["O", 0.7001, 0.1403, 0.8692], ["O", 0.2539, 0.8852, 0.5181], ["Zr", 0.9027, 0.1579, 0.3479], ["O", 0.3479, 0.2111, 0.2391], ["Zr", 0.7882, 0.9873, 0.8029], ["O", 0.3211, 0.0351, 0.0829], ["Zr", 0.5253, 0.1959, 0.8261], ["Zr", 0.6237, 0.7199, 0.6687], ["O", 0.9423, 0.2944, 0.4574], ["O", 0.7653, 0.7607, 0.5568], ["O", 0.538, 0.8198, 0.0788], ["O", 0.0426, 0.0386, 0.1214], ["Zr", 0.7309, 0.2366, 0.0413], ["Zr", 0.1341, 0.8121, 0.3953], ["O", 0.474, 0.7311, 0.7858], ["O", 0.1049, 0.4495, 0.8801], ["O", 0.5523, 0.3203, 0.4149], ["O", 0.8717, 0.9899, 0.9701], ["Zr", 0.1984, 0.0983, 0.2051], ["O", 0.2093, 0.6631, 0.3575], ["O", 0.3423, 0.8601, 0.9526], ["O", 0.1743, 0.1851, 0.8699], ["O", 0.0422, 0.6786, 0.8197], ["O", 0.4686, 0.7907, 0.5637], ["O", 0.4981, 0.9793, 0.2448], ["O", 0.4017, 0.4484, 0.5252], ["O", 0.773, 0.6461, 0.7634], ["O", 0.6718, 0.9714, 0.4702], ["Zr", 0.6638, 0.9265, 0.1674], ["O", 0.8237, 0.9932, 0.2464], ["O", 0.9753, 0.8228, 0.2921], ["Zr", 0.3738, 0.6161, 0.4445], ["Zr", 0.1727, 0.7838, 0.9377], ["Zr", 0.248, 0.3349, 0.9517], ["O", 0.558, 0.2677, 0.653], ["O", 0.5877, 0.3153, 0.1583], ["O", 0.4869, 0.0255, 0.8682], ["O", 0.3007, 0.2344, 0.4934], ["O", 0.6579, 0.5407, 0.2156], ["O", 0.7754, 0.3983, 0.7025], ["Mg", 0.1202, 0.2775, 0.4787], ["Zr", 0.9409, 0.8802, 0.1144], ["Zr", 0.1456, 0.5251, 0.7089], ["Zr", 0.8366, 0.8718, 0.4163], ["O", 0.6342, 0.0936, 0.0898], ["O", 0.6729, 0.8124, 0.3234], ["O", 0.8362, 0.2881, 0.202], ["O", 0.1261, 0.9545, 0.9232], ["O", 0.0784, 0.5031, 0.124], ["O", 0.1238, 0.1108, 0.5694], ["O", 0.3296, 0.4244, 0.789], ["O", 0.5634, 0.533, 0.7261], ["O", 0.566, 0.6089, 0.4934], ["Zr", 0.9993, 0.5624, 0.9764], ["Mg", 0.5188, 0.8568, 0.9002], ["Mg", 0.8889, 0.4241, 0.5561], ["Zr", 0.4217, 0.5614, 0.8637], ["O", 0.0178, 0.7392, 0.0365], ["O", 0.1534, 0.3834, 0.6186], ["O", 0.7401, 0.4519, 0.4568], ["O", 0.7277, 0.193, 0.3852], ["O", 0.2653, 0.6637, 0.8244], ["O", 0.889, 0.2594, 0.9573], ["Mg", 0.2243, 0.5671, 0.212], ["Mg", 0.6013, 0.6535, 0.3252], ["O", 0.1434, 0.253, 0.0799], ["O", 0.4005, 0.2238, 0.9585], ["Mg", 0.7108, 0.6395, 0.0741], ["Zr", 0.6989, 0.3633, 0.3002], ["Zr", 0.3697, 0.8561, 0.1449], ["Zr", 0.3607, 0.3397, 0.3581], ["O", 0.4396, 0.7536, 0.3196], ["O", 0.082, 0.1856, 0.31], ["O", 0.6281, 0.3389, 0.9159], ["O", 0.9431, 0.1207, 0.7789]]}, "run_times": ["r²SCAN and HSE06 on the channel's crystal in our DFT code (8 atoms): 279 s on 16 vCPUs (AMD EPYC).", "melt, quench and vibrations of the glass with PET-MAD, 6 runs (108 atoms): 1,157 to 1,258 s each on 4 vCPUs (Intel Xeon).", "r²SCAN relaxation of the glass in our DFT code, 6 runs (108 atoms): 94 to 515 s each on 16 vCPUs (AMD EPYC, Intel Xeon).", "levels of the glass in our DFT code, once with HSE06 and twice with dielectric-dependent PBE0, 6 runs (108 atoms): 250 to 481 s each on 16 vCPUs (AMD EPYC).", "melt and quench of the insulator on the channel with PET-MAD, 10 runs (243 atoms): 586 to 1,120 s each on 16 vCPUs (Intel Xeon).", "r²SCAN relaxation of the stack in our DFT code, 10 runs (243 atoms): 229 to 443 s each on 16 vCPUs (AMD EPYC, Intel Xeon)."]}